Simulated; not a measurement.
{"formula": "Ba3Bi0.75Sb0.25N", "space_group": "P6_3/mmc", "property": "random alloy", "of": {"alloy": "Ba3Bi1-xSbxN", "x": 0.25}, "method": {"name": "r²SCAN+rVV10 on a special quasirandom cell of 100 atoms, at 0 K and without the entropy of mixing; the gap is HSE06's without spin–orbit coupling, self-consistent on one k-point, plus what a dense mesh adds in the end members, and with degenerate band edges averaged", "program": "The DFT code, and icet 4.0 for the arrangement", "known_error": "In our tests on 56 compounds of Tl, Pb or Bi, HSE06 without spin–orbit coupling missed the measured gap by 0.5 eV on average, and was usually too wide; in 15 alloys, mostly of tetrahedral semiconductors, its bowing was 0.2 eV off on average."}, "notes": ["A point with no name holds a band edge of an end member, and in the alloy may lie on a valley's slope.", "In our tests two codes' mixing energies differed by up to 1.3 meV per atom, which here would be 0.03 eV in the interaction parameter.", "The distances are means over each shared site's 12 nearest atoms.", "The formation energy is relative to bcc Ba, rhombohedral Bi, rhombohedral Sb and N₂ molecules.", "Coordinates of k are in the reciprocal axes of the conventional cell."], "values": {"band_gap_eV": 1.42, "band_gap_with_spin_orbit_eV": null, "gap_type": "direct", "valence_top_at": "Γ", "conduction_bottom_at": "Γ", "gaps_to_the_conduction_edge_at_other_points_eV": {"near k = (0, 0, 0.21)": 1.53}, "bowing_at_this_x_eV": 0.01, "end_members_gaps_in_this_structure_eV": {"Ba3BiN": 1.41, "Ba3SbN": 1.43}, "mixing_energy_meV_per_atom": 0.4, "interaction_parameter_eV_per_shared_site": 0.009, "formation_energy_eV_per_atom": -1.098, "density_g_per_cm3": 6.13, "volume_Å3_per_atom": 33.2, "volume_above_vegards_law_percent": -0.2, "mean_nearest_neighbour_distances_Å": {"Ba–Bi": 3.92, "Ba–Sb": 3.91}}, "structure": {"cell": {"a": 7.587, "c": 6.659}, "sites": [["Ba", "6h", 0.8408, 0.6816, 0.25], [{"Bi": 0.75, "Sb": 0.25}, "2c", "1/3", "2/3", 0.25], ["N", "2a", 0, 0, 0]], "relaxed_in": "r²SCAN+rVV10", "starting_structure": "one between the relaxed Ba3BiN and Ba3SbN, both begun in the structure of Ba3BiN, which is a calculated one from the Materials Project"}, "ground_state": {"method": "r²SCAN+rVV10", "program": "dft", "energy_above_hull_meV_per_atom": 0}, "notes_on_the_results": {"notes": ["The gap with spin–orbit coupling has no value, since the coupling may have inverted r²SCAN+rVV10's bands, whose gap is 1.07 eV without it. Taken as it stands, the coupling's change of −0.27 eV would give 1.15 eV.", "The structure is the supercell's average, in Ba3BiN's symmetry, and the atoms lie up to 0.03 Å from its sites. A learned potential took the relaxation's first steps, and DFT finished it."]}, "run_times": {"this_property": ["r²SCAN+rVV10 single point, 3 runs (10 atoms): from 4 s (3×3×3 k-mesh) to 12 s (150 k-points) on 4 vCPUs, summing to 24 s.", "r²SCAN+rVV10 relaxation (10 atoms, 36 k-points, 5 steps): 8 s on 4 vCPUs (AMD EPYC).", "r²SCAN+rVV10 single point with band energies, 2 runs (10 atoms, 36 k-points): 9 s (bands at 3 k-points) and 14 s (bands at 28 k-points) on 4 vCPUs (Intel Xeon).", "r²SCAN+rVV10+SOC single point with band energies, 2 runs (10 atoms, 3×3×3 k-mesh): 11 s (with a search for the band edges over many further k-points) and 12 s (bands at 8 k-points) on 16 vCPUs (AMD EPYC).", "The learned potential PET-MAD, first guess at the structure, which DFT may not use (10 atoms): 14 s on 4 vCPUs (AMD EPYC).", "r²SCAN+rVV10 single point, 4 runs (10 atoms): from 13 s (150 k-points) to 20 s (80 k-points) on 4 vCPUs (AMD EPYC), summing to 67 s.", "r²SCAN+rVV10 relaxation (10 atoms, 36 k-points, 5 steps): 15 s on 4 vCPUs (AMD EPYC).", "r²SCAN+rVV10 relaxation (100 atoms, 2×2×2 k-mesh, 6 steps): 4.7 min on 16 vCPUs (AMD EPYC).", "r²SCAN+rVV10 single point with band energies, 4 runs (10 atoms): from 10 s (36 k-points, bands at 3 k-points) to 18 s (36 k-points, bands at 40 k-points) on 4 vCPUs (AMD EPYC), summing to 49 s.", "r²SCAN+rVV10 single point with band energies (100 atoms, 1 k-point, bands at 2 k-points): 55 s on 16 vCPUs (AMD EPYC).", "The learned potential PET-MAD, relaxations of the shaken end members, with the choice of their supercell (100 atoms): 2.8 min on 4 vCPUs (AMD EPYC).", "HSE06 single point with band energies, 4 runs (10 atoms, bands at 4 k-points): from 22 s (4×4×4 k-mesh) to 44 s (10 k-points) on 16 vCPUs, summing to 2.2 min.", "icet and the learned potential PET-MAD, search for a special quasirandom structure, and its relaxation to start DFT from (100 atoms): 92 s on 4 vCPUs (AMD EPYC).", "r²SCAN+rVV10+SOC single point with band energies, 2 runs (10 atoms, 10 k-points, bands at 4 k-points): 21 to 25 s each on 4 vCPUs (AMD EPYC).", "r²SCAN+rVV10+SOC single point with band energies (100 atoms, 1 k-point, bands at 1 k-point): 3.4 min on 16 vCPUs (AMD EPYC).", "HSE06 single point with unfolded bands (100 atoms, 1 k-point, bands at 2 k-points): 46 min on 32 vCPUs (AMD EPYC).", "Together these used 28 vCPU-hours.", "Of these, the runs added for a random alloy's supercell (methods run: r²SCAN+rVV10, a learned potential, HSE06, r²SCAN+rVV10+SOC) used 28 vCPU-hours.", "A calculation may also rest on runs that weren't added for it.", "Its runs, timed or not, include those on its pure end members."]}}